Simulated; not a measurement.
{"formula": "Rb2Np3O8(TeO3)2", "space_group": "P-1", "property": "relaxed structure and formation energy", "method": {"name": "r²SCAN+U (U = 1 eV on Np)", "program": "dft", "known_error": "On 18 oxides and halides of Np and Pu in our tests, each left out of the fit of its elements' energies, it missed measured formation enthalpies by 0.04 eV per atom on average, but, partly against estimated enthalpies, it put some halides 0.05 to 0.27 too low."}, "notes": ["A learned potential took the relaxation's first steps, and DFT finished it. No distortion of lower symmetry was looked for, except any that an order of spins or orbitals brings, so the crystal may be unstable against one.", "The values with spin–orbit coupling rest on a further run, with no atom moved and the spins started along c. All the others leave it out.", "The hull is built from a list of measured and predicted phases of these elements, in the same method. Most of those were relaxed by a learned potential and then loosely by DFT, which in a few left the potential's cell as it was.", "The energies of the metals with a U, and of O₂, F₂ and Cl₂, each have a shift that is fitted to measured formation enthalpies.", "A label such as Np1 counts that element's sites, in the structure's order.", "The formation energy is relative to bcc Rb, Np's fitted energy, trigonal Te and O₂'s fitted energy.", "Our list of phases has no other structure of this formula, so none was compared.", "The moments on neptunium are the spins alone, without the orbital moment, which opposes the spin and is usually as large or larger. The real moments on neptunium, and their order, may be quite different, or they may vanish.", "Neptunium has no stable isotope, so this crystal is radioactive.", "Its gap is called direct or indirect in the zone of the magnetic cell, which is twice as large as the crystal's primitive cell and folds its bands.", "The formation energy isn't corrected for spin–orbit coupling.", "In our tests on NpO₂ and PuO₂, the gap in r²SCAN+U was 0.9 to 1.4 eV too narrow (against the measured gaps in McCleskey et al., J. Appl. Phys. 113, 013515, 2013).", "With spin–orbit coupling a gap in r²SCAN+U is usually too narrow, so it needn't be nearer the real one than the gap without.", "r²SCAN+U can choose the wrong magnetic order, or give one to a crystal that really has none."], "caution": "Some of these results are doubtful; see the notes after them.", "structure": {"cell": {"a": 6.962, "b": 7.126, "c": 8.242, "alpha": 106.13, "beta": 100.44, "gamma": 99.63}, "sites": [["Rb", "2i", 0.291, 0.6155, 0.1725], ["Np", "1a", 0, 0, 0], ["Np", "2i", 0.4017, 0.8259, 0.7694], ["Te", "2i", 0.1502, 0.3155, 0.4747], ["O", "2i", 0.0299, 0.7755, 0.746], ["O", "2i", 0.0404, 0.2064, 0.9152], ["O", "2i", 0.1963, 0.5903, 0.4972], ["O", "2i", 0.3184, 0.9909, 0.0305], ["O", "2i", 0.3652, 0.2634, 0.3773], ["O", "2i", 0.3856, 0.0295, 0.6863], ["O", "2i", 0.404, 0.6124, 0.8448]], "relaxed_in": "r²SCAN+U (U = 1 eV on Np)", "before_relaxation": {"source": "a guess, made by putting other elements into another crystal's structure, and relaxing or resizing it with learned potentials", "space_group": "P-1", "cell": {"a": 6.964, "b": 7.33, "c": 8.346, "alpha": 108.5, "beta": 100.99, "gamma": 98.12}, "sites": [["Rb", "2i", 0.2971, 0.6169, 0.1711], ["Np", "1a", 0, 0, 0], ["Np", "2i", 0.4047, 0.828, 0.7683], ["Te", "2i", 0.1563, 0.3251, 0.4801], ["O", "2i", 0.0305, 0.7942, 0.7384], ["O", "2i", 0.0339, 0.2125, 0.9325], ["O", "2i", 0.1883, 0.5891, 0.4926], ["O", "2i", 0.318, 0.9971, 0.0279], ["O", "2i", 0.3708, 0.2715, 0.3808], ["O", "2i", 0.391, 0.0263, 0.6863], ["O", "2i", 0.4019, 0.6182, 0.8409]]}}, "values": {"formation_energy_eV_per_atom": -2.384, "energy_above_hull_meV_per_atom": 0, "band_gap_eV": 1.9, "gap_is_direct": false, "least_direct_gap_eV": 1.91, "density_g_per_cm3": 6.01, "volume_Å3_per_atom": 17.9, "magnetic_order": "antiferromagnetic", "kind_of_order_is_decided_in_this_method": true, "net_moment_μB_per_formula_unit": 0.0, "band_gap_with_spin_orbit_eV": 1.54, "dimensions_of_bonding": 3, "is_polar": false, "nearest_neighbours_Å": {"Np–O": 1.78, "Te–O": 1.87, "Rb–O": 2.88}, "neighbours": {"Rb": "7 O at 2.88 to 3.20 Å [1 more O at 3.45 Å]", "Np1": "6 O (2 at 1.80, 2 at 2.20 and 2 at 2.32 Å, the nearest two 180° apart) [NpO₆ octahedron, uneven bonds, angles 72 to 108°]", "Np2": "7 O (2 at 1.78 to 1.80 and 5 at 2.24 to 2.52 Å, the nearest two 177° apart) [distorted NpO₇ pentagonal bipyramid]", "Te": "3 O (1 at 1.87 and 2 at 1.88 Å) [TeO₃ trigonal pyramid]", "O1": "1 Te at 1.88 Å and 2 Np at 2.32 and 2.52 Å", "O2 and O7": "1 Np at 1.80 Å and 2 Rb at 2.88 to 3.09 Å", "O3": "1 Te at 1.88 Å, 1 Np at 2.42 Å and 1 Rb at 2.91 Å", "O4": "3 Np (1 at 2.20, 1 at 2.24 and 1 at 2.37 Å) and 1 Rb at 3.20 Å", "O5": "1 Te at 1.87 Å and 1 Np at 2.27 Å", "O6": "1 Np at 1.78 Å and 1 Rb at 2.89 Å"}, "shortest_distances_of_other_pairs_Å": {"Np–Np": 3.77}, "lowest_mixture_of_other_formulas": [{"formula": "RbTe2O6", "space_group": "C2/m", "share_of_atoms": 0.429, "formation_energy_eV_per_atom": -1.371, "structure_is_by_analogy": true}, {"formula": "Rb2Np2O7", "space_group": "Imma", "share_of_atoms": 0.262, "formation_energy_eV_per_atom": -2.801, "structure_is_by_analogy": true}, {"formula": "Np2O5", "space_group": "C2/c", "share_of_atoms": 0.167, "formation_energy_eV_per_atom": -3.232, "structure_is_from": "the Materials Project"}, {"formula": "NpO2", "space_group": "Fm-3m", "share_of_atoms": 0.143, "formation_energy_eV_per_atom": -3.662, "structure_is_from": "the Materials Project"}], "energy_above_that_mixture_meV_per_atom": -1}, "notes_on_the_results": {"notes": ["Through its 6 O, Np1 shares edges with 2 Np, and corners with 2 Np (Np–O–Np 133°) and 2 Te. Through its 7 O, Np2 shares edges with 2 Np, and corners with 1 Np and 3 Te. Through its 3 O, Te shares corners with 4 Np. That count leaves out Rb.", "Occupations of the f shells' natural orbitals, out of 1 for each spin, with U = 1 eV on Np: Np1, majority 1.00, 0.61, 0.29, 0.26, 0.16, 0.10, 0.07 and minority 0.56, 0.24, 0.22, 0.13, 0.08, 0.06, 0.00; Np2, majority 1.00, 0.61, 0.27, 0.26, 0.14, 0.10, 0.05 and minority 0.57, 0.23 × 2, 0.11, 0.08, 0.06, 0.01. These 5f orbitals are found without spin–orbit coupling, which would mix them, so the real states are combinations of them.", "The electrons with a U may settle in several states, and this is the lowest that a search found in this cell.", "Its band edges weren't searched for again with spin–orbit coupling, so its gap with that may be too wide."]}, "run_times": {"relaxation_and_ground_state": ["The learned potential PET-OMat, first guess at the structure, which DFT may not use (21 atoms): 15 s on 4 vCPUs (AMD EPYC).", "r²SCAN+U single point, 32 runs (spin-polarised): from 25 s (21 atoms, 36 k-points, light settings) to 6.8 min (42 atoms, 60 k-points) on 16 vCPUs, summing to 39 min.", "r²SCAN+U single point (21 atoms, 36 k-points, light settings): 78 s on 4 vCPUs (Intel Xeon).", "r²SCAN+U search for the lowest filling of the orbitals, 2 runs (spin-polarised, light settings): 1.9 min (42 atoms, 4 k-points) and 2.2 min (21 atoms, 8 k-points) on 4 vCPUs (Intel Xeon).", "r²SCAN+U relaxation (21 atoms, 36 k-points, spin-polarised, 15 steps): 8.3 min on 16 vCPUs (Intel Xeon).", "r²SCAN+U single point with band energies, 3 runs (42 atoms, spin-polarised): from 2.4 min (8 k-points, bands at 13 k-points) to 12 min (60 k-points, bands at 65 k-points) on 16 vCPUs (Intel Xeon), summing to 22 min.", "r²SCAN+U+SOC single point with band energies (42 atoms, 8 k-points, bands at 13 k-points): 28 min on 16 vCPUs (Intel Xeon).", "Together these used 26 vCPU-hours."]}}